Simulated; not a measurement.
{"formula": "Tl4PbTe3", "space_group": "I4/mcm", "property": "relaxed structure and ground state", "method": {"name": "RPBE", "program": "dft", "in_general": "The crystal is relaxed with density functional theory in a plane-wave PAW code, using RPBE, a GGA functional, with spin. DFT starts from a learned potential's guess (PET-MAD or PET-OMat) where that lies near the starting structure, and from the starting structure too where the guess goes far. A few collinear magnetic orders are tried wherever a moment survives, and the relaxation keeps the starting symmetry unless such an order lowers it. All this is at 0 K, for perfectly ordered crystals, without zero-point energy, spin–orbit coupling, a Hubbard U or long-range dispersion forces.", "caveats": ["Spin–orbit coupling, which is left out, may narrow or close this gap. In our tests on 186 insulators with lead, pooled over methods from PBE and r²SCAN to hybrids and G₀W₀, it took 0.3 eV off the gap in the median, and up to 1.4."]}, "values": {"volume_Å3_per_atom": 36.51, "density_g_per_cm3": 8.0, "formation_energy_eV_per_atom": -0.348, "band_gap_eV": 0.31, "least_direct_gap_eV": 0.31, "magnetic_order": "none"}, "structure": {"cell": {"a": 9.169, "c": 13.898}, "sites": [["Tl", "16l", 0.1467, 0.6467, 0.1554], ["Pb", "4c", 0, 0, 0], ["Te", "4a", 0, 0, 0.25], ["Te", "8h", 0.3329, 0.8329, 0]], "relaxed_in": "RPBE", "starting_structure": "a measured one from the Crystallography Open Database", "before_relaxation": {"space_group": "I4/mcm", "cell": {"a": 8.849, "c": 13.059}, "sites": [["Tl", "16l", 0.1476, 0.6476, 0.162], ["Pb", "4c", 0, 0, 0], ["Te", "4a", 0, 0, 0.25], ["Te", "8h", 0.336, 0.836, 0]]}}, "measured": ["Measured at an unlisted temperature: a = 8.849 Å and c = 13.059 Å (Inorganic Materials (USSR) 24, 1265, 1988; COD 1539243). The relaxed volume is 14.3% larger. In the measured cell, the relaxed fractional coordinates put every atom within 0.09 Å of its measured place."], "notes_on_the_results": {"notes": ["Relaxed Tl₄PbTe₃: space group I4/mcm, 16 atoms in the primitive cell, 36.51 Å³ per atom, 8.00 g/cm³", "Neighbours: Tl has 5 Te (1 at 3.24, 2 at 3.60 and 2 at 3.75 Å) and 4 Tl (1 at 3.75, 2 at 3.76 and 1 at 3.81 Å). Pb has 6 Te (4 at 3.42 and 2 at 3.47 Å) [PbTe₆ octahedron]. Te1 has 2 Pb at 3.47 Å and 8 Tl at 3.75 Å. Te2 has 6 Tl (2 at 3.24 and 4 at 3.60 Å) and 2 Pb at 3.42 Å.", "Formation energy: −0.348 eV per atom, from hcp Tl (space group P6_3/mmc), fcc Pb (space group Fm-3m) and trigonal Te (space group P3_121).", "Magnetism: no moments survive from a start with parallel spins.", "Band gap (RPBE): 0.31 eV, direct, at Γ. Spin–orbit coupling, which is left out, may narrow or close this gap. In our tests on 186 insulators with lead, pooled over methods from PBE and r²SCAN to hybrids and G₀W₀, it took 0.3 eV off the gap in the median, and up to 1.4."]}, "run_times": {"this_calculation": ["RPBE single point, 3 runs (16 atoms): from 8 s (3×3×3 k-mesh, light settings) to 16 s (16 k-points, spin-polarised) on 4 vCPUs (Intel Xeon), summing to 35 s.", "RPBE relaxation, 2 runs (16 atoms, 75 k-points): 7 s (2 steps) and 14 s (6 steps) on 16 vCPUs (AMD EPYC).", "RPBE single point with band energies (16 atoms, 75 k-points, bands at 42 k-points): 12 s on 16 vCPUs (AMD EPYC).", "RPBE single point with band energies (16 atoms, 75 k-points, bands at 3 k-points): 22 s on 4 vCPUs (Intel Xeon).", "Together these used 13 vCPU-minutes."]}}